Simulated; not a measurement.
{"formula": "CaAu4Sn5", "space_group": "Immm", "property": "optical response and colour of a metal", "method": {"name": "r²SCAN", "program": "dft", "known_error": "In our tests on 21 metals, its reflectance near 633 nm missed the measured one by 4 percentage points in the median, but by 19 to 28 in copper, TiN and AuAl₂, and in an earlier test by 38 in VN."}, "notes": ["The spectrum is that of independent particles, without local fields or spin–orbit coupling. The free electrons' damping isn't calculated, but taken as 0.1 eV. The transitions between bands are smeared by 0.1 eV, and their lifetimes, which would smooth peaks and dips, are left out.", "A reflectance is a flat surface's at normal incidence, and the colour is that of its mirror reflection in daylight. They and ε are means over polarisations. The film is free-standing and has that mean ε, and the sunlight is AM1.5G. The sphere is far smaller than the wavelength, and a value for a range is a mean over photon energy. The dip is the lowest clear local minimum from 390 to 750 nm, and its place is only rough.", "r²SCAN puts the filled d bands of Au too high, so any transitions from them begin too low, in a true metal by some tenths of an eV.", "The lowest plasmon is taken as the first energy at which ε₁ rises through zero with an ε₂ under 2, or under 5 if that zero is sharp. The strongest peak of energy loss can lie far higher. Over 8 eV ε₁ often grazes zero, so the plasmon can be many eV wide, and another zero could have counted. Its energy hasn't been tested against measurement."], "values": {"unscreened_plasma_energy_of_free_electrons_eV": 4.36, "least_unscreened_plasma_energy_over_polarisations_eV": 3.41, "polarisation_of_plasmon_and_onset": "along a", "lowest_plasmon_eV": 12.1, "interband_onset_eV": null, "reflectance_percent": {"450 nm": 53, "550 nm": 63, "633 nm": 65, "650 nm": 65}, "permittivity_at_633_nm": {"ε1": -9.7, "ε2": 20}, "dip_in_reflectance": {"wavelength_nm": 450, "reflectance_percent": 53}, "interband_ε2": {"0.5 eV": 86, "0.75 eV": 49, "1 eV": 43, "1.25 eV": 28, "1.5 eV": 25, "2 eV": 19, "3 eV": 12, "5 eV": 4.6}, "plasmonic_quality_−ε1/ε2_at_633_nm": 0.48, "colour_CIELAB": {"L*": 83, "a*": -1, "b*": 8, "C*": 8}, "sunlight_absorbed_by_an_opaque_piece_percent": 34, "daylight_through_a_10_nm_film_percent": 25, "width_of_hyperbolic_range_eV": 0.0, "absorption_of_a_small_sphere_in_water_um2_per_um3": {"400 to 700 nm": 18, "700 to 1350 nm": 4.5}, "mean_interband_ε2_from_800_to_2500_nm": 42}, "structure": {"cell": {"a": 4.401, "b": 7.705, "c": 15.262}, "sites": [["Ca", "2a", 0, 0, 0], ["Au", "4h", 0, 0.21, 0.5], ["Au", "4i", 0, 0, 0.2159], ["Sn", "2d", 0.5, 0, 0.5], ["Sn", "8l", 0, 0.2909, 0.3283]], "relaxed_in": "r²SCAN", "starting_structure": "a calculated one from the Alexandria database"}, "ground_state": {"method": "r²SCAN", "program": "dft", "energy_above_hull_meV_per_atom": 61, "magnetic_order": "none"}, "notes_on_the_results": {"notes": ["The free electrons' plasma energy is 4.36 eV (5.3 along a, 4.1 along b and 3.4 along c). The plasmon is given for light polarised along a, where the crystal conducts best. With the transitions between bands, the lowest plasmon lies at 12.10 eV, where that polarisation's ε₁ rises through zero and ε₂, with the free electrons' part, is 0.88.", "For light polarised along a, the ε₂ of the transitions between bands is already over 1 at 0.3 eV, the lowest energy that is looked at, so no onset is given. A clear window, in which it stays under 1 just above the plasmon, is looked for only where the plasmon lies under 5 eV.", "At 633 nm, depending on the polarisation, it reflects 71% along a, 62% along b and 63% along c, a contrast of 8 points by the unrounded values.", "The absorption of a small sphere of it in water has no strong, clear peak between 0.5 and 5 eV, but rises to 113 μm² per μm³ by 5 eV. The sphere's plasmon needs ε₁ near −3.5 and a small ε₂.", "The remaining notes are on the crystal's structure and ground state.", "The crystal's relaxation began in space group C2/m with 10 atoms in the primitive cell, and ended within 0.03 Å of the higher symmetry of space group Immm."]}, "run_times": {"this_property": ["r²SCAN single point with independent-particle optics (10 atoms, 240 k-points, 60-point k-mesh for the optics, 157 bands, k·p interpolation between the k-points): 27 s on 16 vCPUs (AMD EPYC)."]}}